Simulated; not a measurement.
{"property": "XPS core-level shifts at a defect", "host": "diamond", "formula": "C", "space_group": "Fd-3m", "defect": "Tc on a site of C", "symbol": "Tc_C(-1)", "charge": -1, "series": ["Core-level shifts of the host's atoms around a guest on a site of C in diamond"], "method": "Every value is calculated by DFT, and not measured, in the plane-wave PAW program VASP 6.6.1. The cell has 216 sites, on a lattice from r²SCAN in our DFT code, with one mean-value k-point, a cutoff of 410 eV and the PAW files C and Tc_pv. The start is the lowest state of this charge in an earlier search of many sites, shapes and spins, in r²SCAN and HSE06. Its relaxation is in the meta-GGA r²SCAN, as a closed shell. That state's bonds, charges and core levels are used to choose at most three atoms, within 5.5 Å of the defect. On that structure, r²SCAN, the screened hybrid HSE06 and the GGA PBEsol give each one's binding energy as the difference of two total energies (ΔSCF), without and with a whole core hole. Its electron leaves the cell, the valence electrons relax, and the atoms and the other core electrons are held. The hole has no spin, and there is no spin–orbit coupling. Such an energy holds a constant of the PAW file, so only its shift is given, from a reference in the same supercell. Our own code aligns each cell with the perfect one by its far atoms' core levels, and takes out the potential of a charged defect's images, as Kumagai and Oba's point charges (Phys. Rev. B 89, 195205) in the crystal's calculated static permittivity. The warm-ups start from neutral atoms' density, which in a charged cell draws a harmless warning from VASP's mixer (BRMIX).", "definitions": "A positive shift is to a higher binding energy. It's that between two peaks of one sample, with one Fermi level, in the limit of few defects. A defect that moves the Fermi level also moves all the peaks together, which isn't counted. A charged defect's own potential is counted, with no screening by free carriers or by a nearby defect of the other sign. The initial-state part is from the Kohn–Sham core level in the ground state, and the screening part is the rest, which is negative where the electrons screen the hole better than at the reference. The final state is the one that an SCF with a closed shell reached, and there are no satellites, widths or intensities. Few atoms lie beside a dilute defect, so a shift doesn't show that its peak could be seen. A small v is a vacancy.", "lab_check": "This method missed its lab check, whose mark was a mean miss of 25%. On 36 shifts of a host's atom with one or two known bonds changed, r²SCAN's mean miss was 0.63 eV, or 56% of the measured shifts' mean size (59% in HSE06 and 52% in PBEsol). Of the 34 that were measured at 0.3 eV or more, it gave 33 the right sign and 1 almost no shift, but it gave the smaller shift of Si–H in silicon the wrong sign. All are lines of O, C, Si, Ge or As, so no metal's line was checked, and none was measured at a lone defect in a bulk crystal. They are of the same bond at a surface, at an interface or in a film, where its strain, screening and charge differ. Our shift was too large in 13 of the 14 where our defect was charged (mostly O–H), and too small in 15 of the 22 where it was neutral. On 6 shifts between two forms of a guest, mostly in heavily doped or implanted samples, r²SCAN's mean miss was 2.55 eV (89%), with every sign right. Most of that miss is from two shifts in SiO₂ between forms of opposite charge, which it made about 2.5 times too large.", "known_error": "In our tests in r²SCAN, a cell about twice as large moved 35 shifts at 16 charged defects by a mean 0.02 eV (1.5% of their mean size) and at most 0.08, and 12 shifts at 6 neutral ones by a mean 0.04 eV (6%) and at most 0.15, at a deep defect in silicon. A cutoff of 600 eV with harder PAW files for the light elements moved 20 shifts by a mean 0.01 eV (0.7%). Like atoms' core levels in the perfect cells differ by up to 0.04 eV, and mostly by under 0.01, so a shift of under 0.1 eV means little. Searching 47 defects again, with three times the random moves, found a state that was over 0.1 eV lower at 5 of their 154 stable charges (3%), all in oxides.", "notes": ["A list of an atom's neighbours stops at twelve or fourteen, and may skip mere contacts, so more atoms can lie within its range of lengths.", "Tc's own line isn't given, as this defect is the reference for Tc's other forms in this crystal.", "With one k-point, atoms that should be alike beside a deep defect in silicon can differ in their places and shifts, and the most shifted of them is the one given. This host has shown the same error."], "lines": [{"line": "C 1s", "atom": "C2", "which": "the C whose bonds the defect changes most, or one of several such, which is on or near a site of its own, 1.8 Å from the nearest part of the defect", "neighbours_in_r²SCAN": "3 C at 1.50 Å and 1 Tc at 1.82 Å", "against": "the line of C in the perfect crystal", "shift_eV": {"r²SCAN": -2.79, "HSE06": -2.91, "PBEsol": -2.67}, "agreement_between_methods": "The three methods agree on the sign. They span 0.24 eV, or 9% of their mean size.", "parts_in_r²SCAN_eV": {"initial_state": -2.59, "screening": -0.2}, "alignment_and_images_included_in_r²SCAN_eV": -0.49, "reference_sites_in_r²SCAN": [{"neighbours": "4 C at 1.54 Å"}]}], "structure_in_r²SCAN": {"shape": "One Tc lies on a 4-fold site of C, with 12 C at 1.82 to 2.58 Å.", "largest_force_eV_per_Å": 0.02, "triplet_above_the_closed_shell_at_this_structure_and_k_point_eV": 2.35, "nearest_and_most_shifted_atoms": {"columns": "atom, x, y and z (Å from the defect's middle), and initial-state shift (eV; C 1s) from its own site in the perfect crystal, or for one of the defect's own atoms from its reference", "rows": ["Tc1 0.000 0.000 0.000 –", "C2 1.052 -1.052 -1.052 -2.59", "C3 -1.055 -1.049 1.054 -2.56", "C4 1.049 1.055 1.054 -2.56", "C5 -1.055 1.055 -1.049 -2.56", "C6 1.825 -1.824 -0.022 -0.93", "C7 0.022 -1.824 -1.825 -0.93", "C8 1.825 -0.022 -1.825 -0.93", "C9 -0.025 -1.823 1.828 -0.92", "C10 1.823 0.025 1.828 -0.92", "C11 -1.828 -1.823 0.025 -0.92", "C12 1.823 1.828 0.024 -0.92", "C13 -1.828 0.025 -1.823 -0.92", "C14 -0.025 1.828 -1.823 -0.92", "C15 0.021 1.829 1.828 -0.92", "C16 -1.828 -0.021 1.828 -0.92", "C17 -1.828 1.829 -0.021 -0.92"]}, "primitive_cell_Å": ["0.0000 1.7799 -1.7799", "-1.7799 -1.7799 0.0000", "0.0000 1.7799 1.7799"], "supercell_matrix": [[-3, 0, 3], [-3, 0, -3], [-3, -6, -3]], "nearest_image_Å": 10.7}, "run_times": ["r²SCAN relaxation in VASP, with core levels and a triplet's single point (216 atoms): 357 s on 16 vCPUs (Intel Xeon).", "r²SCAN relaxation of the perfect cell in VASP, with core levels and Bader charges (216 atoms): 156 s on 16 vCPUs (AMD EPYC).", "r²SCAN single point in VASP, and its Bader charges in critic2 (216 atoms): 141 s on 16 vCPUs (AMD EPYC).", "r²SCAN single points without a core hole and with each, in VASP, from a semilocal warm-up, 2 runs (216 atoms): 201 to 236 s each on 16 vCPUs (AMD EPYC, Intel Xeon).", "HSE06 single point without a core hole, in VASP, from a semilocal warm-up, 2 runs (216 atoms): 311 to 385 s each on 16 vCPUs (AMD EPYC).", "HSE06 single point with a core hole, in VASP, from a semilocal warm-up, 2 runs (216 atoms): 318 to 319 s each on 16 vCPUs (AMD EPYC, Intel Xeon).", "PBEsol single points without a core hole and with each, in VASP, from a semilocal warm-up, 2 runs (216 atoms): 156 to 162 s each on 16 vCPUs (AMD EPYC).", "PBEsol single point without a core hole, in VASP, from a semilocal warm-up (216 atoms): 80 s on 16 vCPUs (AMD EPYC)."]}